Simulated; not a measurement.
{"formula": "Cs3(NH3)4F3", "space_group": "I-43d", "property": "dielectric response", "method": {"name": "r²SCAN perturbation theory, at 0 K", "program": "dft"}, "notes": ["Harmonic stretches of bonds to H lie several per cent above the real ones.", "Any group that turns in the real crystal, and would add to the static permittivity, is held here in one orientation.", "The indices and the reflectance, at normal incidence, hold well below the gap and above the vibrations, and the polarisability is by Clausius and Mossotti's relation.", "Tensors have x along a and y in the plane of a and b, and a Born tensor is that of the atom at its site's listed position, with a row for each direction of the field.", "The listed frequencies are harmonic, at Γ and transverse, with each degenerate set given once. Stability away from Γ wasn't calculated.", "The static permittivity is for a cell that keeps its shape, so it leaves out any part from a piezoelectric strain.", "The remaining notes are on the crystal's structure and ground state.", "The gap in r²SCAN is typically 20 to 30% too narrow, by our tests."], "values": {"static_permittivity": 6.71, "electronic_permittivity": 2.33, "ionic_permittivity": 4.38, "refractive_index": 1.53, "principal_refractive_indices": [1.528, 1.528, 1.528], "birefringence": 0.0, "reflectance_below_the_gap": 0.044, "electronic_polarisability_Å3_per_formula_unit": 19.9, "static_permittivity_tensor": [[6.71, 0, 0], [0, 6.71, 0], [0, 0, 6.71]], "electronic_permittivity_tensor": [[2.33, 0, 0], [0, 2.33, 0], [0, 0, 2.33]], "born_charges_e": [{"site": "Cs", "mean": 1.3, "tensor": [[1.29, 0, 0], [0, 1.31, -0.01], [0, 0.01, 1.31]]}, {"site": "N", "mean": -0.97, "tensor": [[-0.97, 0.03, 0.03], [0.03, -0.97, 0.03], [0.03, 0.03, -0.97]]}, {"site": "H", "mean": 0.34, "tensor": [[0.37, 0.06, -0.21], [0.09, 0.21, -0.05], [-0.14, -0.01, 0.44]]}, {"site": "F", "mean": -1.38, "tensor": [[-1.57, 0, 0], [0, -1.28, 0.01], [0, -0.01, -1.28]]}], "infrared_active_frequencies_cm-1": [50, 57, 96, 106, 136, 186, 194, 239, 486, 596, 638, 1204, 1701, 1721, 3294, 3386, 3389], "permittivity_that_each_adds": [0.02, 0.0, 2.95, 0.53, 0.12, 0.14, 0.14, 0.24, 0.01, 0.18, 0.0, 0.03, 0.0, 0.0, 0.0, 0.01, 0.01], "other_optical_frequencies_cm-1": [49, 50, 54, 62, 99, 102, 130, 138, 171, 179, 192, 195, 209, 242, 261, 485, 507, 508, 605, 634, 636, 661, 1205, 1209, 1213, 1706, 1723, 1724, 1726, 3297, 3297, 3323, 3386, 3390, 3422, 3436], "highest_polar_longitudinal_frequency_cm-1": 3404}, "structure": {"cell": {"a": 10.267}, "sites": [["Cs", "12a", 0.375, 0, 0.25], ["N", "16c", 0.0968, 0.0968, 0.0968], ["H", "48e", 0.0195, 0.0591, 0.1471], ["F", "12b", 0.875, 0, 0.25]], "relaxed_in": "r²SCAN", "starting_structure": "a calculated one from the Materials Project"}, "ground_state": {"method": "r²SCAN", "program": "dft", "energy_above_hull_meV_per_atom": 0, "magnetic_order": "none"}, "notes_on_the_results": {"notes": ["Of the 4.38 that the ions add to the mean permittivity, 2.95 comes from the vibration at 96 cm⁻¹ (kinetic energy 44% F, 31% N and 19% Cs) and 0.53 from that at 106 cm⁻¹ (59% F, 24% N and 13% Cs). The polar vibrations' mean frequency, weighted by what each adds and taken over inverse squares, is 106 cm⁻¹.", "The lowest optical vibration's kinetic energy is 96% Cs, and the highest one's 92% H."], "on_the_method": {"known_error": "In our tests against measurements, in r²SCAN, electronic permittivities of main-group and closed-shell compounds were typically 4% too high (65 crystals), and static ones under 20 were 4% off (85, mostly measured at room temperature), but no tested crystal was molecular or hydrogen-bonded."}}, "run_times": {"this_property": ["r²SCAN DFPT Γ-point phonons, permittivity and Born charges with their ground state (44 atoms, 3×3×3 k-mesh, further k-points of its own for the field's response): 67 s on 16 vCPUs (Intel Xeon)."]}}